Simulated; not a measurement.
{"material": "PtSbSe", "space_group": "P2_13 (198)", "method": "Plane-wave PAW DFT in our DFT code, on a perfect, fully ordered crystal, which may really be disordered, or stable only at another pressure or temperature. The main method, r²SCAN, relaxed it at 0 K within its space group, and searched its primitive cell for a lower electronic or magnetic state. Its Fermi surface is in r²SCAN, PBEsol, LAK (the meta-GGA of Lebeda, Aschebrock and Kümmel), HSE06 and r²SCAN with spin–orbit coupling, all from that structure and any moments, with no further search. Spin–orbit coupling is left out unless it's named. The interpolated bands were cut into sheets at a row of energies, for a thermal mean at 295 K, and Chambers's formula was summed over the electrons' semiclassical orbits on them, without magnetic breakdown. Except in any section on phonons, the scattering isn't calculated. Every state is assumed to have either the same mean free path λ or the same relaxation time, whose size then cancels from the weak-field Hall coefficient. In r²SCAN with spin–orbit coupling the sheets are the program's coarser ones, since the run with the usual ones failed. The Hall tensors for assumed scattering in r²SCAN with spin–orbit coupling, at 295 K, and any bands' parts of them, come instead from further runs, in which our own code summed the weak-field limit of Chambers's formula over the sheets' triangles, with no orbits. Those sheets were cut at the usual accuracy.", "definitions": "The Hall tensor R is that of E = (R B) × J, and is negative for electrons. Its mean is a third of its trace. The Hall density is 1/|eR|, from that mean, and counts the carriers only for a single round pocket. ρλ is the resistivity times an equal path, and its mean is that of the mean conductivity. The Hall mobility is the size of the mean R over the mean resistivity, so in an anisotropic metal it mixes directions. It's left out where the anisotropy is extreme, or puts it above the mobility for every choice of axes. The ballistic conductance is per area of the named plane. x lies along a, y in the plane of a and b, and z at right angles to both.", "tests": "Our tests, as shares of a Hall tensor's largest component (or of 0.5e-10 m³/C, if that is more), for assumed scattering: in the main method, finer meshes and sheets moved about 4,000 metals' tensors at 0 K by a median 0.3%, about one in 100 by over 10%, and the worst by 56%. Our own sum over the triangles stands in for the orbits where the usual sheets failed, where ρλ differs over tenfold between directions, or where the tensors at 0 and 295 K lie very far apart. In PBEsol, VASP with BoltzTraP2 repeated 131 cells of up to 8 atoms within a median 2.5% for equal paths and 5% for equal times, though a tenth were over about 20% off, and the worst 73%. The finer settings moved the mean transverse magnetoresistance at 100 T nm by a median 0.3% of itself and up to 20%, where it's over 0.001%. HSE06's k-mesh is twice as coarse as the others', and neither it nor the phonons' meshes were tested.", "lab_check": "Our Hall coefficients missed their lab check, which was fixed beforehand for equal paths. In 15 nonmagnetic compounds at room temperature, two of them silicides and none an aluminide, the main method's differed from the measured ones by a median 59%, with one sign wrong, and 5 of 14 elements' signs were wrong too. For equal times the compounds' differed by 57%, with no sign wrong. With the phonons' own scattering they differed by 39%, with no sign wrong, in the 14 that gave a value. Most of the measurements are of films or were read off figures, and three doubtful ones were left out. Other studies of three of our worst misses, which we looked for only afterwards, differ from those used by up to tenfold and lie nearer to ours, so these figures may overstate our errors up to twofold.", "series": ["Crystals in P2_13 with 4 Sb, 4 Se and 4 X in the primitive cell: Hall coefficients"], "doubts": ["Some of these results are doubtful; see the notes after them."], "with_the_phonons'_scattering": "Its phonons weren't calculated, so its stability is unchecked too.", "Hall_coefficient_at_295_K_for_assumed_scattering_1e-10_m3_C": {"r²SCAN": {"equal_mean_free_paths": 1.85, "equal_relaxation_times": -6.0}, "PBEsol": {"equal_mean_free_paths": 1.69, "equal_relaxation_times": -4.63}, "LAK": {"equal_mean_free_paths": 2.19, "equal_relaxation_times": -7.31}, "HSE06": {"equal_mean_free_paths": 2.64, "equal_relaxation_times": -6.45}, "r²SCAN with spin–orbit coupling": {"equal_mean_free_paths": 1.6, "equal_relaxation_times": -6.42}}, "its_mean_for_equal_paths": {"sign": "All 5 methods with a value have it positive, though they share that assumption.", "range_across_methods_1e-10_m3_C": 1.04, "as_percent_of_their_mean_size": 52.0, "equal_times_give_the_opposite_sign_in": ["r²SCAN", "PBEsol", "LAK", "HSE06", "r²SCAN with spin–orbit coupling"]}, "by_band_in_r²SCAN_for_equal_paths": {"about": "The bands near the Fermi level, upwards in energy, but for those with next to no part. Two that a screw axis sticks together on a face of the zone count as one.", "bands": [{"percent_of_the_conductivity": 66.5, "part_of_the_mean_Hall_coefficient_1e-10_m3_C": 6.26}, {"percent_of_the_conductivity": 33.5, "part_of_the_mean_Hall_coefficient_1e-10_m3_C": -4.42}]}, "magnetoresistance": {"about": "The rise of the resistivity in a field, in % and to no finer than 0.001, for equal paths. It depends only on the field times the path. A mean is over fields and currents along x, y and z. These values have no lab check.", "transverse_mean": {"r²SCAN": {"100 T nm": 1.5, "1000 T nm": 46.0}, "PBEsol": {"100 T nm": 1.5, "1000 T nm": 44.0}, "LAK": {"100 T nm": 1.6, "1000 T nm": 47.0}, "HSE06": {"100 T nm": 1.6, "1000 T nm": 49.0}, "r²SCAN with spin–orbit coupling": {"100 T nm": 2.0, "1000 T nm": 51.0}}, "longitudinal_mean": {"r²SCAN": {"100 T nm": 0.62, "1000 T nm": 20.0}, "PBEsol": {"100 T nm": 0.6, "1000 T nm": 19.0}, "LAK": {"100 T nm": 0.65, "1000 T nm": 22.0}, "HSE06": {"100 T nm": 0.68, "1000 T nm": 23.0}, "r²SCAN with spin–orbit coupling": {"100 T nm": 0.7, "1000 T nm": 15.0}}}, "Fermi_surface": {"r²SCAN": {"rho_lambda_1e-16_ohm_m2": 21.5, "mean_speed_1e5_m_s": 4.82, "ballistic_conductance_1e15_S_m2": {"(001)": 0.359, "(110)": 0.341, "(111)": 0.348}}, "PBEsol": {"rho_lambda_1e-16_ohm_m2": 20.5, "mean_speed_1e5_m_s": 4.84, "ballistic_conductance_1e15_S_m2": {"(001)": 0.372, "(110)": 0.358, "(111)": 0.367}}, "LAK": {"rho_lambda_1e-16_ohm_m2": 22.7, "mean_speed_1e5_m_s": 4.69, "ballistic_conductance_1e15_S_m2": {"(001)": 0.341, "(110)": 0.323, "(111)": 0.328}}, "HSE06": {"rho_lambda_1e-16_ohm_m2": 22.5, "mean_speed_1e5_m_s": 5.39, "ballistic_conductance_1e15_S_m2": {"(001)": 0.345, "(110)": 0.326, "(111)": 0.33}}, "r²SCAN with spin–orbit coupling": {"rho_lambda_1e-16_ohm_m2": 22.3, "mean_speed_1e5_m_s": 4.6, "ballistic_conductance_1e15_S_m2": {"(001)": 0.343, "(110)": 0.33, "(111)": 0.335}}}, "at_0_K": {"Hall_coefficient_1e-10_m3_C": {"r²SCAN": {"equal_mean_free_paths": 1.83, "equal_relaxation_times": -5.51}}, "largest_change_of_a_component_with_finer_meshes_and_sheets_in_r²SCAN": {"equal_mean_free_paths": {"1e-10_m3_C": 0.023, "percent_of_the_largest_component": 1.3}, "equal_relaxation_times": {"1e-10_m3_C": 0.007, "percent_of_the_largest_component": 0.1}}}, "copper_calculated_likewise": {"Hall_coefficient_at_295_K_1e-10_m3_C": {"with_the_phonons'_scattering": {"r²SCAN": -0.399, "PBEsol": -0.389, "RPBE": -0.477}, "equal_mean_free_paths": {"r²SCAN": -0.357, "PBEsol": -0.358, "LAK": -0.35, "HSE06": -0.375}, "equal_relaxation_times": {"r²SCAN": -0.452, "PBEsol": -0.453, "LAK": -0.444, "HSE06": -0.472}}, "transverse_magnetoresistance_at_100_T_nm_percent": {"r²SCAN": 0.027, "PBEsol": 0.027, "LAK": 0.027, "HSE06": 0.028}}, "structure_in_r²SCAN": {"conventional_cell": {"lengths_A": [6.3911, 6.3911, 6.3911], "angles_deg": [90.0, 90.0, 90.0]}, "primitive_vectors_A": [[6.3911, 0.0, 0.0], [0.0, 6.3911, 0.0], [0.0, 0.0, 6.3911]], "fractional_sites": [["Pt", 0.0003, 0.0003, 0.0003], ["Pt", 0.4997, 0.9997, 0.5003], ["Pt", 0.9997, 0.5003, 0.4997], ["Pt", 0.5003, 0.4997, 0.9997], ["Sb", 0.6232, 0.6232, 0.6232], ["Sb", 0.8768, 0.3768, 0.1232], ["Sb", 0.3768, 0.1232, 0.8768], ["Sb", 0.1232, 0.8768, 0.3768], ["Se", 0.3816, 0.3816, 0.3816], ["Se", 0.1184, 0.6184, 0.8816], ["Se", 0.6184, 0.8816, 0.1184], ["Se", 0.8816, 0.1184, 0.6184]]}, "notes_on_the_results": {"doubts": ["In HSE06 the program warned of a possible lower state, with a gap or unpaired spins, though true metals can get that warning too. None was searched for.", "The mean Hall coefficient's sign depends on the scattering: r²SCAN's for equal paths is the opposite of that for equal times, and so may be wrong.", "In r²SCAN its bands' parts of the mean Hall coefficient for equal paths nearly cancel, so unequal scattering could change even its sign."]}, "run_times": ["r²SCAN relaxation of the crystal, with a search for lower electronic states, in our DFT code (12 atoms): 314 s on 32 vCPUs (Intel Xeon).", "r²SCAN Fermi sheets at 295 K, with their orbits in a magnetic field, in our DFT code (12 atoms): 74 s on 16 vCPUs (AMD EPYC).", "r²SCAN Fermi sheets at 0 K, with their orbits in a magnetic field, in our DFT code, 2 runs (12 atoms): 55 to 65 s each on 16 vCPUs (AMD EPYC, Intel Xeon).", "PBEsol Fermi sheets at 295 K, with their orbits in a magnetic field, in our DFT code (12 atoms): 64 s on 16 vCPUs (Intel Xeon).", "LAK Fermi sheets at 295 K, with their orbits in a magnetic field, in our DFT code (12 atoms): 57 s on 16 vCPUs (AMD EPYC).", "HSE06 Fermi sheets at 295 K, with their orbits in a magnetic field, in our DFT code (12 atoms): 141 s on 16 vCPUs (Intel Xeon).", "r²SCAN with spin–orbit coupling Fermi sheets at 295 K, with their orbits in a magnetic field, in our DFT code, in which at least one calculation stopped for want of memory: 442 s on 16 vCPUs (Intel Xeon).", "r²SCAN with spin–orbit coupling Fermi sheets at 295 K, with their orbits in a magnetic field, in our DFT code (12 atoms): 147 s on 16 vCPUs (AMD EPYC 9755).", "r²SCAN with spin–orbit coupling Fermi sheets at 295 K, for the sum over their triangles, in our DFT code, 2 runs (12 atoms): 230 to 1,420 s each on 16 vCPUs (Intel Xeon)."]}